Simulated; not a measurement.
{"formula": "Mn4Ni15Ga", "space_group": "P4/mmm", "property": "magnetic ground state among collinear orders", "method": {"name": "r²SCAN", "program": "dft", "known_error": "On metals of V to Ni other than oxides and halides in our tests, it told rightly whether a magnet has a net moment or is an antiferromagnet in 82 of 96, made strong magnets' net moments 14% too large on average, and gave moments to 13 of 22 that have no magnetic order. Its competing phases and elements may have used any of our builds. Put on one zero, their energies agreed within 0.13 meV per atom in nine of ten, but about one magnetic run in fifty ended in another state."}, "notes": ["The moments are spins alone, and a site's is that within a sphere whose radius is about 0.4 of its atom's shortest bond.", "A label such as Mn1 counts that element's sites, in the structure's order.", "Moments that are too large can reverse the polarisation's sign, as they do in iron.", "In our tests r²SCAN made most magnetic metals' net moments too large, a few by over half. A weak moment can be several times too large, and even a large one may not be real."], "caution": "Some of these results are doubtful; see the notes after them.", "values": {"magnetic_order": "ferromagnetic", "kind_of_order_is_decided_in_this_method": true, "net_moment_μB_per_formula_unit": 23.09, "magnetisation_T": 1.21, "site_moments_μB": {"Mn1": 3.54, "Mn2": 3.54, "Ni1": 0.39, "Ni2": 0.74, "Ni3": 0.71, "Ni4": 0.76, "Ni5": 0.53, "Ni6": 0.75, "Ga": -0.04}, "spin_polarisation_at_fermi_level_percent": -35, "list_of_orders": [{"order": "parallel spins", "energy_meV_per_magnetic_atom": 0}, {"order": "spins opposed in none of the Mn2–Mn2 pairs at 3.55 Å, none of the Mn1–Mn1 pairs at 3.55 Å, none of the Mn1–Mn2 pairs at 3.55 Å and all of the Mn1–Mn1 pairs at 7.06 Å", "energy_meV_per_magnetic_atom": 5.2}, {"order": "spins opposed in 1/5 of the Mn2–Mn2 pairs at 3.55 Å, none of the Mn1–Mn1 pairs at 3.55 Å, none of the Mn1–Mn2 pairs at 3.55 Å and none of the Mn1–Mn1 pairs at 7.06 Å", "energy_meV_per_magnetic_atom": 21}, {"order": "spins opposed in all of the Mn2–Mn2 pairs at 3.55 Å, all of the Mn1–Mn1 pairs at 3.55 Å, none of the Mn1–Mn2 pairs at 3.55 Å and none of the Mn1–Mn1 pairs at 7.06 Å", "energy_meV_per_magnetic_atom": 93}]}, "structure": {"cell": {"a": 3.552, "c": 17.677}, "sites": [["Mn", "2g", 0, 0, 0.1993], ["Mn", "2g", 0, 0, 0.3998], ["Ni", "1c", 0.5, 0.5, 0], ["Ni", "2e", 0, 0.5, 0.5], ["Ni", "2h", 0.5, 0.5, 0.1988], ["Ni", "2h", 0.5, 0.5, 0.3997], ["Ni", "4i", 0, 0.5, 0.0991], ["Ni", "4i", 0, 0.5, 0.2994], ["Ga", "1a", 0, 0, 0]], "relaxed_in": "r²SCAN", "starting_structure": "a calculated one from the Alexandria database"}, "ground_state": {"method": "r²SCAN", "program": "dft", "energy_above_hull_meV_per_atom": 1}, "notes_on_the_results": {"notes": ["By their coarse meshes of k-points, the list's energies can be several meV off.", "The polarisation is averaged over about 0.1 eV, and is negative since it favours the minority spin.", "This is the lowest state found from 26 collinear starts. The list's distances and energies, per magnetic atom, are from rougher runs with fewer k-points, on the structure relaxed from parallel spins. With the two compared states relaxed and with the full k-points, the best other state lies 5.8 meV per magnetic atom higher. The list leaves out further states, from +26 up. The atoms that count as magnetic here are all of the Mn and 93% of the Ni."]}}